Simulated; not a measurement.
{"formula": "Y4GeTe4", "space_group": "C2/m", "property": "optical response and colour of a metal", "method": {"name": "r²SCAN+rVV10", "program": "dft", "known_error": "In our tests on 21 metals, its reflectance near 633 nm missed the measured one by 4 percentage points in the median, but by 19 to 28 in copper, TiN and AuAl₂, and in an earlier test by 38 in VN."}, "notes": ["The spectrum is that of independent particles, without local fields or spin–orbit coupling. The free electrons' damping isn't calculated, but taken as 0.1 eV. The transitions between bands are smeared by 0.1 eV, and their lifetimes, which would smooth peaks and dips, are left out.", "A reflectance is a flat surface's at normal incidence, and the colour is that of its mirror reflection in daylight. They and ε are means over polarisations. The film is free-standing and has that mean ε, and the sunlight is AM1.5G. The sphere is far smaller than the wavelength, and a value for a range is a mean over photon energy."], "caution": "Some of these results are doubtful; see the notes after them.", "values": {"unscreened_plasma_energy_of_free_electrons_eV": null, "polarisation_of_plasmon_and_onset": "none, as they are those of the mean ε", "lowest_plasmon_eV": null, "interband_onset_eV": 0.7, "reflectance_percent": {"450 nm": 34, "550 nm": 35, "633 nm": 36, "650 nm": 37}, "permittivity_at_633_nm": {"ε1": 10, "ε2": 9.4}, "interband_ε2": {"0.5 eV": 0.0, "0.75 eV": 1.9, "1 eV": 4.2, "1.25 eV": 6.4, "1.5 eV": 7.1, "2 eV": 9.5, "3 eV": 8.5, "5 eV": 9.6}, "colour_CIELAB": {"L*": 66, "a*": 1, "b*": 2, "C*": 2}, "sunlight_absorbed_by_an_opaque_piece_percent": 64, "daylight_through_a_10_nm_film_percent": 41, "width_of_hyperbolic_range_eV": 0.0, "absorption_of_a_small_sphere_in_water_um2_per_um3": {"400 to 700 nm": 12, "700 to 1350 nm": 2.9}, "mean_interband_ε2_from_800_to_2500_nm": 4.1}, "structure": {"cell": {"a": 14.326, "b": 4.29, "c": 10.53, "beta": 120.02}, "sites": [["Y", "4i", 0.1922, 0, 0.2917], ["Y", "4i", 0.4102, 0, 0.0944], ["Ge", "2a", 0, 0, 0], ["Te", "4i", 0.1945, 0, 0.7979], ["Te", "4i", 0.3987, 0, 0.5952]], "relaxed_in": "r²SCAN+rVV10", "starting_structure": "a guess, made by putting other elements into another crystal's structure, and relaxing or resizing it with learned potentials"}, "ground_state": {"method": "r²SCAN+rVV10", "program": "dft", "energy_above_hull_meV_per_atom": 0, "magnetic_order": "none"}, "notes_on_the_results": {"notes": ["In this method it is a semimetal, whose few free carriers depend on how the Fermi level is smeared. Their plasma energy comes out about 0.2 eV, which is too rough to count as a value, and the plasmon gets none either.", "Up to 8 eV, the mean ε₂ of the transitions between bands has local peaks of 9.6 at 2.0 eV and 9.6 at 5.0 eV. It first reaches 1 at 0.70 eV.", "At 633 nm, depending on the polarisation, the reflectance runs from 33 to 40%, a contrast of 7 points.", "The absorption of a small sphere of it in water has no strong, clear peak between 0.5 and 5 eV, but rises to 40 μm² per μm³ by 5 eV. The sphere's plasmon needs ε₁ near −3.5 and a small ε₂.", "From 6.05 eV to 6.40 eV, ε₁ is negative for one polarisation and positive for another, and that is the widest of several such stretches. But to count as hyperbolic it has to be larger in size than ε₂ in both, and no such range is 0.05 eV wide. Within that stretch it comes nearest at 6.24 eV, where ε is −0.39 + 7.5i nearly perpendicular to the ab plane and 0.42 + 7.0i along b.", "The remaining notes are on the crystal's structure and ground state.", "The ground state's bands, in r²SCAN+rVV10, touch or overlap only slightly, and that functional can close a real gap."]}, "run_times": {"this_property": ["r²SCAN+rVV10 single point with independent-particle optics (9 atoms, 216 k-points, 96 empty bands): 13 min on 16 vCPUs (AMD EPYC)."]}}